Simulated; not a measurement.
{"what": "Decomposition of Mo(CH2CHCH2)Cp(CO)2 in the gas", "formula": "MoC10H10O2", "abbreviations": {"Cp": "cyclopentadienyl, C5H5", "CH2CHCH2": "allyl"}, "about": "The first step by which one uncharged molecule falls into two, in the gas, which competes with atomic layer deposition. Routes of several steps, chains of radicals, reactions between molecules and those on surfaces weren't searched, and any of them can be far faster. The molecule is a precursor, a co-reactant or a possible by-product of a cycle that deposits a conductor, and may never have been made. Formulas show which atoms are joined, and no multiple bonds.", "method": {"program": "The DFT code, in Gaussian basis sets, with all electrons and scalar relativity (X2C), but for the values that are marked as in plane waves.", "search": "The learned potential OrbMol-v2 searched each species' shapes, conformers and spins. It also ranked the breaking of every bond outside a ring, and the usual eliminations, in which an atom or group moves through a ring of up to six to another that then leaves. It sought the saddles of up to six with low products. DFT followed the loss of each ligand from a metal, and what the potential found likeliest of the rest. Retro-ene steps, those that break two bonds of a ring, and most within one alkyl group weren't searched.", "structures": "The lowest few forms of each low spin, and the saddles, were relaxed in PBE0-D3(BJ), which also gave the harmonic vibrations. That used x2c-TZVPPall on C and H, and the energies' basis on other atoms.", "energies": "Single points on those structures, each with a search for lower electronic states, in x2c-TZVPPall (quadruple zeta from K on) with added diffuse functions, and with no counterpoise correction. Open shells are unrestricted, and so is a singlet where that lowers it. Each species has the spin that is lowest in ωB97M-V, which is the main method, and a saddle has the molecule's. ωB97M(2) is a double hybrid, which can fail badly for a partly filled d shell.", "CCSD(T)": "On restricted Hartree–Fock orbitals, in x2c-TZVPPall, plus MP2's change on going to x2c-QZVPPall with added diffuse functions. Hf to Hg instead have cc-pwCVTZ-PP and cc-pwCVQZ-PP, with core potentials. The valence is correlated, with any shells just under it. It isn't extrapolated to a complete basis.", "plane_waves": "Four functionals that are used on metals' surfaces are shown for comparison, and enter no rate. They are PAW single points on the same structures and spins, with 10 Å or more between periodic images, and cutoffs centred on 510 or 570 eV. RPBE has no dispersion, and optB88-vdW is close kin to rev-vdW-DF2, so their agreement shows little.", "thermal_terms": "An ideal gas of rigid rotors with unscaled harmonic vibrations, in one conformer. The entropy of modes under about 100 cm⁻¹ is damped by Grimme's formula. All the methods share these terms, and the spin–orbit shift.", "charges_and_bond_orders": "Intrinsic charges come from the DFT code's own form of intrinsic atomic orbitals, and bond orders are Wiberg–Mayer indices in similar orbitals.", "rates": "A channel with a saddle has transition-state theory's rate, with no tunnelling. One without is a rough ceiling, as no path was calculated: the equilibrium constant, times the rate at which its products would rejoin at every collision of hard spheres 5 Å across. That ceiling and kT/h cap every channel. A barrier to rejoining, a change of spin or the need to line up can make the real rate lower by powers of ten. Each is then slowed to 100 Pa of N2 by Lindemann and Hinshelwood's formula, with strong collisions and harmonic states. They're forward rates alone, and an error of 10 kJ/mol changes one 8-fold at 300 °C. The shared entropies' error can be tenfold too, and isn't in the spread."}, "check_against_measurements": "On 25 measured binding enthalpies of neutral ligands (mostly CO on transition metals, and amines and ethers on group 13), ωB97M-V is off by a mean of 13 kJ/mol (12%), and misses the marks that were set beforehand. On 30 measured transition metals' bond enthalpies (nearly all to F, Cl or methyl, and none of them to Zr or Hf), ωB97M-V is off by a mean of 18 kJ/mol (4.8%), and passes the marks that were set beforehand. Against 5 measured rates of silanes' and aluminium alkyls' eliminations at high pressure, the rates were off by a mean factor of 18.1 in ωB97M-V, 19.8 in PBE0-D3(BJ) and 86.0 in r²SCAN-D4. As free-energy barriers, in ωB97M-V, 8 differences between them of over 0.2 eV (0.68 on average) were 29% off, and 100% had the right sign. So ωB97M-V missed our pass mark (tenfold, with differences under 50% off and 85% right in sign). No transition metal's rate was checked, nor the slowing at low pressure.", "searched": {"starts_of_the_molecule": 50, "channels_ranked_by_the_learned_potential": 14, "saddles_sought": 0, "saddles_that_it_found": 0}, "doubts": ["Some of these results are doubtful; see the notes after them."], "channels": [{"reaction": "Mo(CH2CHCH2)Cp(CO)2 → Mo(CH2CHCH2)Cp(CO) + CO", "how": "a ligand leaves the metal", "products_less_the_molecule": {"enthalpy_at_298_K_kJ_per_mol": {"ωB97M-V": 185.8, "PBE0-D3(BJ)": 221.3, "r²SCAN-D4": 228.7, "ωB97M(2)": 204.3, "CCSD(T)": 197.8}, "agreement": "They agree on its sign, and span 43 kJ/mol, or 23% of ωB97M-V's.", "the_same_in_plane_waves": {"rev-vdW-DF2": 224.8, "r²SCAN+rVV10": 230.4, "optB88-vdW": 220.9, "RPBE": 191.9}, "spin–orbit_shift_within_those_kJ_per_mol (self-consistent two-component PBE0's)": -0.3, "PBE0-D3(BJ)_entropy_at_298_K_and_1_bar_J_per_mol_K": 161}, "ceiling_on_the_forward_rate_at_300_°C": {"log10_per_s_in_100_Pa_of_N2": {"ωB97M-V": 1.5, "PBE0-D3(BJ)": -1.7, "r²SCAN-D4": -2.4, "ωB97M(2)": -0.2, "CCSD(T)": 0.4}, "in_ωB97M-V": {"at_high_pressure": {"log10_per_s": 1.5, "Arrhenius_energy_kJ_per_mol": 186, "log10_of_the_prefactor_per_s": 18.4}, "log10_of_the_share_of_10_Pa_of_this_reactant_that_this_step_alone_would_split_at_equilibrium": -2.2}}}, {"reaction": "Mo(CH2CHCH2)Cp(CO)2 → MoCp(CO)2 + CH2CHCH2", "how": "a ligand leaves the metal", "products_less_the_molecule": {"enthalpy_at_298_K_kJ_per_mol": {"ωB97M-V": 331.7, "PBE0-D3(BJ)": 329.3, "r²SCAN-D4": 314.5, "ωB97M(2)": 361.8, "CCSD(T)": 351.2}, "agreement": "They agree on its sign, and span 47 kJ/mol, or 14% of ωB97M-V's.", "the_same_in_plane_waves": {"rev-vdW-DF2": 333.1, "r²SCAN+rVV10": 319.8, "optB88-vdW": 324.2, "RPBE": 265.6}, "spin–orbit_shift_within_those_kJ_per_mol (self-consistent two-component PBE0's)": -0.3, "PBE0-D3(BJ)_entropy_at_298_K_and_1_bar_J_per_mol_K": 204}, "ceiling_on_the_forward_rate_at_300_°C": {"log10_per_s_in_100_Pa_of_N2": {"ωB97M-V": -9.7, "PBE0-D3(BJ)": -9.5, "r²SCAN-D4": -8.1, "ωB97M(2)": -12.4, "CCSD(T)": -11.5}, "in_ωB97M-V": {"at_high_pressure": {"log10_per_s": -9.7, "Arrhenius_energy_kJ_per_mol": 330, "log10_of_the_prefactor_per_s": 20.4}, "log10_of_the_share_of_10_Pa_of_this_reactant_that_this_step_alone_would_split_at_equilibrium": -7.7}}}, {"reaction": "Mo(CH2CHCH2)Cp(CO)2 → Mo(CH2CHCH2)(CO)2 + Cp", "how": "a ligand leaves the metal", "products_less_the_molecule": {"enthalpy_at_298_K_kJ_per_mol": {"ωB97M-V": 478.8, "PBE0-D3(BJ)": 466.2, "r²SCAN-D4": 451.2, "ωB97M(2)": 517.2, "CCSD(T)": 498.9}, "agreement": "They agree on its sign, and span 66 kJ/mol, or 14% of ωB97M-V's.", "the_same_in_plane_waves": {"rev-vdW-DF2": 459.4, "r²SCAN+rVV10": 458.6, "optB88-vdW": 448.4, "RPBE": 381.9}, "spin–orbit_shift_within_those_kJ_per_mol (self-consistent two-component PBE0's)": -0.3, "PBE0-D3(BJ)_entropy_at_298_K_and_1_bar_J_per_mol_K": 227}, "ceiling_on_the_forward_rate_at_300_°C": {"log10_per_s_in_100_Pa_of_N2": {"ωB97M-V": -22.1, "PBE0-D3(BJ)": -20.9, "r²SCAN-D4": -19.5, "ωB97M(2)": -25.6, "CCSD(T)": -23.9}, "in_ωB97M-V": {"at_high_pressure": {"log10_per_s": -22.1, "Arrhenius_energy_kJ_per_mol": 477, "log10_of_the_prefactor_per_s": 21.4}, "log10_of_the_share_of_10_Pa_of_this_reactant_that_this_step_alone_would_split_at_equilibrium": -13.9}}}], "these_channels_together": {"conditions": "10 Pa of the vapour in 100 Pa of N2. In ωB97M-V at 300 °C the fastest is Mo(CH2CHCH2)Cp(CO)2 → Mo(CH2CHCH2)Cp(CO) + CO, which has only a ceiling. It's for single molecules, with no oligomer counted.", "fastest_of_them_at_300_°C": "the same in every method", "log10_of_the_ceiling_on_the_forward_rate_per_s": {"100 °C": {"ωB97M-V": -7.6, "PBE0-D3(BJ)": -12.5, "r²SCAN-D4": -13.6, "ωB97M(2)": -10.2, "CCSD(T)": -9.3}, "200 °C": {"ωB97M-V": -2.1, "PBE0-D3(BJ)": -6.0, "r²SCAN-D4": -6.8, "ωB97M(2)": -4.1, "CCSD(T)": -3.4}, "300 °C": {"ωB97M-V": 1.5, "PBE0-D3(BJ)": -1.7, "r²SCAN-D4": -2.4, "ωB97M(2)": -0.2, "CCSD(T)": 0.4}, "400 °C": {"ωB97M-V": 4.0, "PBE0-D3(BJ)": 1.3, "r²SCAN-D4": 0.7, "ωB97M(2)": 2.6, "CCSD(T)": 3.1}}, "spread_across_methods_in_powers_of_ten": {"100 °C": 6.0, "200 °C": 4.7, "300 °C": 3.9, "400 °C": 3.3}, "°C_at_which_the_ceiling_on_the_forward_rate_reaches_0.01_per_s": {"ωB97M-V": 200, "PBE0-D3(BJ)": 290, "r²SCAN-D4": 310, "ωB97M(2)": 250, "CCSD(T)": 230}, "°C_at_which_Mo(CH2CHCH2)Cp(CO)2 → Mo(CH2CHCH2)Cp(CO) + CO_alone_would_split_1%_of_10_Pa_of_its_reactant_at_equilibrium": {"ωB97M-V": 310, "PBE0-D3(BJ)": 420, "r²SCAN-D4": 445, "ωB97M(2)": 370, "CCSD(T)": 350}}, "species": [{"species": "Mo(CH2CHCH2)Cp(CO)2", "spin_in_ωB97M-V": "singlet", "spins_relaxed_in_DFT": ["singlet"], "in_PBE0-D3(BJ)": {"ligands": [{"ligand": "CH2CHCH2", "count": 1, "distances_Å": {"Mo–C": [2.205, 2.314, 2.315]}, "summed_bond_order": 1.34, "intrinsic_charge_e": -0.17}, {"ligand": "Cp", "count": 1, "distances_Å": {"Mo–C": [2.303, 2.338, 2.339, 2.393, 2.394]}, "summed_bond_order": 1.21, "intrinsic_charge_e": -0.26}, {"ligand": "CO", "count": 2, "distances_Å": {"Mo–C": [1.937]}, "summed_bond_order": 1.12, "intrinsic_charge_e": -0.11}], "centre's_charge_e": {"intrinsic": 0.64, "Bader": 1.33}, "dipole_moment_D": 4.24, "highest_filled_level_eV": -5.75, "orbital_gap_eV": 4.95, "zero_point_energy_kJ_per_mol": 456.2, "entropy_at_298_K_J_per_mol_K": 458, "atoms_Å": "Mo 0.000 0.000 0.000; C -0.942 2.108 0.170; H -1.370 2.421 -0.774; H -1.571 2.281 1.035; C 0.458 2.131 0.335; H 0.889 2.260 1.321; C 1.277 1.776 -0.756; H 2.346 1.693 -0.599; H 0.984 2.069 -1.756; C 0.140 -0.455 2.346; H -0.132 0.276 3.092; C 1.432 -0.649 1.804; H 2.319 -0.090 2.064; C 1.361 -1.696 0.859; H 2.186 -2.092 0.289; C 0.017 -2.154 0.814; H -0.356 -2.969 0.214; C -0.736 -1.381 1.738; H -1.787 -1.495 1.952; C -1.730 -0.041 -0.871; O -2.762 -0.092 -1.382; C 0.547 -0.381 -1.819; O 0.873 -0.634 -2.895"}}, {"species": "Mo(CH2CHCH2)Cp(CO)", "spin_in_ωB97M-V": "singlet", "spins_relaxed_in_DFT": ["singlet", "triplet"], "other_low_spins'_electronic_energies_over_it_kJ_per_mol": {"triplet": {"ωB97M-V": 11.7, "PBE0-D3(BJ)": 11.2, "r²SCAN-D4": 10.4, "ωB97M(2)": 28.6}}, "in_PBE0-D3(BJ)": {"ligands": [{"ligand": "CH2CHCH2", "count": 1, "distances_Å": {"Mo–C": [2.183, 2.216, 2.217]}, "summed_bond_order": 1.7, "intrinsic_charge_e": -0.34}, {"ligand": "Cp", "count": 1, "distances_Å": {"Mo–C": [2.25, 2.282, 2.298, 2.361, 2.38]}, "summed_bond_order": 1.51, "intrinsic_charge_e": -0.24}, {"ligand": "CO", "count": 1, "distances_Å": {"Mo–C": [1.941]}, "summed_bond_order": 1.2, "intrinsic_charge_e": -0.14}], "centre's_charge_e": {"intrinsic": 0.72, "Bader": 1.25}, "atoms_Å": "Mo 0.000 0.000 0.000; C 1.093 -0.842 1.735; H 1.249 -0.248 2.628; H 1.981 -1.374 1.403; C -0.165 -1.504 1.574; H -0.969 -1.412 2.295; C -0.326 -2.166 0.332; H 0.521 -2.694 -0.097; H -1.297 -2.583 0.074; C 1.260 -0.346 -1.989; H 1.401 -1.314 -2.442; C 2.056 0.222 -0.964; H 2.936 -0.221 -0.527; C 1.534 1.510 -0.654; H 1.960 2.215 0.041; C 0.386 1.720 -1.475; H -0.218 2.612 -1.515; C 0.227 0.564 -2.281; H -0.570 0.399 -2.993; C -0.650 1.199 1.381; O -0.966 1.929 2.216"}}, {"species": "CO", "spin_in_ωB97M-V": "singlet", "in_PBE0-D3(BJ)": {"bond_lengths_Å": {"C–O": [1.12]}, "atoms_Å": "C 0.000 0.000 0.000; O -1.112 0.001 -0.160"}}, {"species": "MoCp(CO)2", "spin_in_ωB97M-V": "doublet", "spins_relaxed_in_DFT": ["doublet", "quartet"], "other_low_spins'_electronic_energies_over_it_kJ_per_mol": {"quartet": {"ωB97M-V": 13.9, "PBE0-D3(BJ)": 14.9, "r²SCAN-D4": 21.7, "ωB97M(2)": 31.0}}, "in_PBE0-D3(BJ)": {"ligands": [{"ligand": "Cp", "count": 1, "distances_Å": {"Mo–C": [2.24, 2.295, 2.295, 2.374, 2.375]}, "summed_bond_order": 1.52, "intrinsic_charge_e": -0.25}, {"ligand": "CO", "count": 2, "distances_Å": {"Mo–C": [1.949]}, "summed_bond_order": 1.19, "intrinsic_charge_e": -0.15}], "centre's_charge_e": {"intrinsic": 0.55, "Bader": 1.14}, "atoms_Å": "Mo 0.000 0.000 0.000; C 0.422 -2.097 0.666; H 0.224 -2.947 0.034; C -0.466 -1.542 1.636; H -1.475 -1.870 1.828; C 0.212 -0.503 2.311; H -0.196 0.110 3.100; C 1.523 -0.409 1.775; H 2.286 0.288 2.086; C 1.657 -1.390 0.768; H 2.544 -1.583 0.185; C -1.697 -0.323 -0.901; O -2.680 -0.613 -1.429; C 0.611 -0.164 -1.843; O 0.974 -0.362 -2.918"}}, {"species": "CH2CHCH2", "spin_in_ωB97M-V": "doublet", "in_PBE0-D3(BJ)": {"bond_lengths_Å": {"C–H": [1.08, 1.09], "C–C": [1.38]}, "atoms_Å": "C 0.000 0.000 0.000; H -0.491 -0.915 0.302; H 0.839 0.341 0.595; C -0.421 0.713 -1.101; H -1.267 0.323 -1.661; C 0.154 1.884 -1.545; H -0.220 2.401 -2.418; H 1.000 2.319 -1.027"}}, {"species": "Mo(CH2CHCH2)(CO)2", "spin_in_ωB97M-V": "doublet", "spins_relaxed_in_DFT": ["doublet", "quartet", "sextet"], "other_low_spins'_electronic_energies_over_it_kJ_per_mol": {"quartet": {"ωB97M-V": 5.8, "PBE0-D3(BJ)": 15.4, "r²SCAN-D4": 21.9, "ωB97M(2)": 26.2}}, "in_PBE0-D3(BJ)": {"ligands": [{"ligand": "CH2CHCH2", "count": 1, "distances_Å": {"Mo–C": [2.206, 2.217, 2.271]}, "summed_bond_order": 1.51, "intrinsic_charge_e": -0.27}, {"ligand": "CO", "count": 1, "distances_Å": {"Mo–C": [1.98]}, "summed_bond_order": 1.07, "intrinsic_charge_e": -0.11}, {"ligand": "CO", "count": 1, "distances_Å": {"Mo–C": [1.882]}, "summed_bond_order": 1.47, "intrinsic_charge_e": -0.15}], "centre's_charge_e": {"intrinsic": 0.52, "Bader": 1.15}, "atoms_Å": "Mo 0.000 0.000 0.000; C 1.693 1.279 -0.604; H 1.662 1.334 -1.692; H 1.867 2.229 -0.116; C 2.215 0.103 -0.004; H 2.708 0.145 0.960; C 1.880 -1.128 -0.591; H 2.173 -2.058 -0.118; H 1.753 -1.173 -1.674; C -0.949 1.710 -0.313; O -1.367 2.757 -0.526; C 0.117 0.437 1.827; O 0.261 0.710 2.945"}}, {"species": "Cp", "spin_in_ωB97M-V": "doublet", "in_PBE0-D3(BJ)": {"bond_lengths_Å": {"C–H": [1.08], "C–C": [1.36, 1.37, 1.42, 1.44, 1.47]}, "atoms_Å": "C 0.000 0.000 0.000; H 0.212 0.166 -1.048; C 0.111 0.969 1.029; H 0.420 1.994 0.902; C -0.247 0.355 2.200; H -0.275 0.806 3.182; C -0.596 -1.044 1.906; H -0.916 -1.769 2.640; C -0.442 -1.245 0.572; H -0.614 -2.160 0.027"}}], "relaxed_again_in_plane_waves": {"method": "From the same search, relaxed in rev-vdW-DF2 with the spin held, and with vibrations by finite differences. Its entropy is harmonic, at 1 bar, with softer modes raised to 50 cm⁻¹.", "species": [{"species": "Mo(CH2CHCH2)Cp(CO)2", "in_rev-vdW-DF2": {"spin": "singlet", "entropy_at_298_K_J_per_mol_K": 478, "wavenumbers_cm⁻¹_(imaginary_as_negative)": "32 68 84 94 108 132 147 309 329 330 354 374 385 464 484 508 528 540 584 596 601 612 773 774 783 801 806 816 825 879 888 895 899 921 928 996 1002 1002 1047 1050 1109 1188 1210 1247 1351 1355 1380 1416 1421 1456 1477 1891 1952 3039 3040 3058 3120 3122 3128 3137 3146 3150 3159"}}]}, "notes_on_the_results": {"doubts": ["The energy of Mo(CH2CHCH2)Cp(CO)2 → Mo(CH2CHCH2)(CO)2 + Cp by ωB97M(2) lies 38 kJ/mol outside the other functionals' 470 to 498 (all electronic). Either side may be wrong.", "In ωB97M-V the triplet of Mo(CH2CHCH2)Cp(CO) is only 12 kJ/mol higher, which is too little to be sure of its spin.", "In ωB97M-V the quartet of MoCp(CO)2 is only 14 kJ/mol higher, which is too little to be sure of its spin.", "The DFT code warned of CH2CHCH2 in CCSD(T) (reference not lowest), so that method's value is less sure.", "In ωB97M-V the quartet of Mo(CH2CHCH2)(CO)2 is only 6 kJ/mol higher, which is too little to be sure of its spin."]}, "run_times": ["search over shapes, conformers and spins, with the learned potential OrbMol-v2, 7 runs (2 to 23 atoms): 9 to 470 s each on 4 vCPUs (AMD EPYC, Intel Xeon).", "rev-vdW-DF2 relaxations and vibrations in plane waves, in the DFT code (23 atoms): 1,173 s on 16 vCPUs (AMD EPYC).", "single points in four functionals in plane waves, in the DFT code, 2 runs (23 atoms): 86 to 125 s each on 16 vCPUs (AMD EPYC).", "PBE0-D3(BJ) relaxations and vibrations, in the DFT code (23 atoms): 201 s on 16 vCPUs (AMD EPYC).", "single points in four functionals, with PBE0's charges and bond orders, in the DFT code (23 atoms): 131 s on 16 vCPUs (AMD EPYC).", "survey of the ways to fall apart, with the learned potential OrbMol-v2 (23 atoms): 195 s on 4 vCPUs (AMD EPYC).", "PBE0 single points without and with spin–orbit coupling, in the DFT code, 3 runs (15 to 23 atoms): 20 to 121 s each on 8 vCPUs (AMD EPYC).", "CCSD(T) in a triple-zeta basis, and MP2 in a quadruple-zeta one, in the DFT code, 3 runs (15 to 23 atoms): 42 to 94 s each on one H200.", "PBE0-D3(BJ) relaxations and vibrations, in the DFT code, 3 runs (13 to 21 atoms): 480 to 1,413 s each on 8 vCPUs (AMD EPYC).", "single points in four functionals, with PBE0's charges and bond orders, in the DFT code, 6 runs (13 to 21 atoms): 146 to 988 s each on 8 vCPUs (AMD EPYC).", "single points in four functionals in plane waves, in the DFT code, 6 runs (2 to 21 atoms): 57 to 244 s each on 8 vCPUs (AMD EPYC).", "PBE0-D3(BJ) relaxations and vibrations, in the DFT code, 3 runs (2 to 10 atoms): 9 to 33 s each on 4 vCPUs (AMD EPYC).", "single points in four functionals, with PBE0's charges and bond orders, in the DFT code, 3 runs (2 to 10 atoms): 7 to 36 s each on 4 vCPUs (AMD EPYC).", "PBE0 single points without and with spin–orbit coupling, in the DFT code, 4 runs (2 to 13 atoms): 4 to 108 s each on 4 vCPUs (AMD EPYC).", "CCSD(T) in a triple-zeta basis, and MP2 in a quadruple-zeta one, in the DFT code (2 atoms): 4 s on 4 vCPUs (AMD EPYC).", "CCSD(T) in a triple-zeta basis, and MP2 in a quadruple-zeta one, in the DFT code, 3 runs (8 to 10 atoms): 17 to 84 s each on 8 vCPUs (AMD EPYC).", "CCSD(T) in a triple-zeta basis, and MP2 in a quadruple-zeta one, in the DFT code, in which at least one calculation stopped for want of memory (13 atoms): 234 s on 16 vCPUs (AMD EPYC).", "CCSD(T) in a triple-zeta basis, and MP2 in a quadruple-zeta one, in the DFT code (13 atoms): 719 s on 32 vCPUs (AMD EPYC)."]}